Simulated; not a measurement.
{"formula": "Cd(C4H3N2Cl)2(SCN)2", "space_group": "P-1", "property": "Seebeck coefficient against doping and temperature", "of": {"carriers": "holes"}, "method": {"name": "Boltzmann equation at a constant relaxation time, on r²SCAN's bands with spin–orbit coupling and without rVV10", "program": "The DFT code and BoltzTraP2 26.3.1", "known_error": "In our only tests with gaps over 1 eV in r²SCAN, on three oxides and TiCoSb, whose gaps reach 2.2 eV, it fell short of all 14 measured coefficients, typically by a third. Our checks add no k-points between the lines that a note describes, so a value can occasionally be off by several times what they show, above all where many bands cross near an edge, as in a supercell."}, "notes": ["Each mass is that of one parabolic band with as many holes and the same conductivity or Seebeck coefficient.", "While one sign of carrier conducts, the coefficient depends on how the relaxation time changes with energy, and not on its length. The second set of values has scattering in proportion to the density of states, which in doped crystals missed measurements by more, nearly always falling short, and sometimes had the wrong sign.", "The highest power factor is sought among the dopings of 10¹⁷ to 10²¹ per cm³ that give the coefficient the carriers' own sign, and leave the Fermi level within 0.5 eV of the gap.", "Doping only moves the Fermi level in the static crystal's bands, which is crude at 10²¹ per cm³. Phonon drag and polarons are left out, and whether the crystal can be so doped or so heated isn't calculated.", "The remaining notes are on the crystal's structure and ground state.", "The gap in r²SCAN+rVV10 is typically 20 to 30% too narrow, by our tests."], "caution": "Some of these results are doubtful; see the notes after them.", "structure": {"cell": {"a": 5.637, "b": 6.65, "c": 11.056, "alpha": 77.33, "beta": 81.14, "gamma": 73.01}, "sites": [["Cd", "1a", 0, 0, 0], ["C", "2i", 0.0388, 0.5843, 0.2246], ["C", "2i", 0.1152, 0.4401, 0.3325], ["C", "2i", 0.3053, 0.7703, 0.2501], ["C", "2i", 0.3727, 0.6264, 0.3586], ["C", "2i", 0.406, 0.2247, 0.066], ["N", "2i", 0.1356, 0.75, 0.1848], ["N", "2i", 0.2438, 0.2086, 0.0167], ["N", "2i", 0.2756, 0.4604, 0.4006], ["H", "2i", 0.0957, 0.4337, 0.8299], ["H", "2i", 0.3858, 0.9037, 0.2163], ["H", "2i", 0.5052, 0.6459, 0.4138], ["S", "2i", 0.3717, 0.7559, 0.8627], ["Cl", "2i", -0.0048, 0.2205, 0.3795]], "relaxed_in": "r²SCAN+rVV10", "starting_structure": "a measured one from the Crystallography Open Database"}, "values": {"net_doping_per_cm3": [1e+18, 1e+19, 1e+20, 1e+21], "seebeck_coefficient_microvolt_per_K": {"300 K": [732, 534, 335, 127], "600 K": [759, 561, 362, 156], "900 K": [782, 584, 385, 183]}, "seebeck_coefficient_with_scattering_by_density_of_states_microvolt_per_K": {"300 K": [738, 540, 341, 135], "600 K": [767, 568, 369, 165], "900 K": [797, 599, 400, 200]}, "seebeck_coefficient_by_axis_microvolt_per_K": {"best conducting": {"300 K": [728, 530, 330, 122], "600 K": [755, 556, 357, 151], "900 K": [778, 579, 381, 178]}, "second": {"300 K": [777, 578, 378, 163], "600 K": [783, 584, 385, 178], "900 K": [798, 600, 401, 197]}, "third": {"300 K": [728, 530, 333, 158], "600 K": [869, 671, 473, 284], "900 K": [879, 680, 482, 279]}}, "conductivity_over_relaxation_time_1e18_per_ohm_m_s": {"300 K": [0.0044, 0.044, 0.44, 3.9], "600 K": [0.003, 0.03, 0.29, 2.6], "900 K": [0.0021, 0.021, 0.21, 1.9]}, "conductivity_over_relaxation_time_by_axis_1e18_per_ohm_m_s": {"best conducting": {"300 K": [0.012, 0.12, 1.2, 10], "600 K": [0.0078, 0.077, 0.77, 6.6], "900 K": [0.0054, 0.054, 0.54, 4.7]}, "second": {"300 K": [0.0012, 0.012, 0.12, 1.2], "600 K": [0.001, 0.01, 0.1, 0.95], "900 K": [0.0008, 0.008, 0.079, 0.73]}, "third": {"300 K": [9.5e-05, 0.00095, 0.0092, 0.074], "600 K": [0.0001, 0.001, 0.01, 0.11], "900 K": [0.00012, 0.0012, 0.012, 0.13]}}, "fermi_level_below_the_valence_band_top_eV": {"300 K": [-0.18, -0.12, -0.06, 0.01], "600 K": [-0.39, -0.27, -0.15, -0.02], "900 K": [-0.62, -0.44, -0.26, -0.07]}, "conductivity_mass_in_electron_masses": {"300 K": [6.3, 6.4, 6.4, 7.2], "600 K": [9.5, 9.5, 9.6, 11], "900 K": [13, 13, 13, 15]}, "seebeck_mass_in_electron_masses": {"300 K": [6.4, 6.4, 6.2, 4.8], "600 K": [3.9, 3.9, 3.9, 3.2], "900 K": [3.1, 3.1, 3.1, 2.8]}, "highest_power_factor_over_relaxation_time_1e10_W_per_m_K2_s": {"300 K": 7.7, "600 K": 6.8, "900 K": 6.3}, "doping_at_that_power_factor_per_cm3": {"300 K": 5e+20, "600 K": 6e+20, "900 K": 8e+20}, "seebeck_coefficient_at_that_power_factor_microvolt_per_K": {"300 K": 192, "600 K": 199, "900 K": 200}, "gap_of_these_bands_eV": 2.61}, "ground_state": {"method": "r²SCAN+rVV10", "program": "dft", "energy_above_hull_meV_per_atom": 349, "magnetic_order": "none"}, "notes_on_the_results": {"notes": ["The holes are so heavy that they may hop rather than move in bands, which the calculation assumes.", "The bands have a gap of 2.61 eV, against a gap of 2.61 eV without spin–orbit coupling.", "Within 0.3 eV of their top, the valence bands have maxima at the zone-boundary point k = (0.5, 0.5, 0) (one valley), at Γ (one valley, 0.01 eV lower), at a point near k = (0.25, 0.5, 0.36) (2 valleys, 0.16 eV lower), at the zone-boundary point k = (0.5, 0, 0.5) (one valley, 0.25 eV lower) and further off at other points. Here k is in the reciprocal axes of the conventional cell. Valleys with a barrier of under 15 meV between them count as one. Where two bands cross, the interpolation can make the crossing look like a valley.", "The sums count the calculated bands' states within 1.2 eV of the band edges, with BoltzTraP2's limit on the Fermi function's argument (fd._FD_XMAX) set to 60. For the second set, our script finds the mean squared velocity at each energy in bins of 0.005 meV, on up to eight randomly shifted k-meshes.", "BoltzTraP2 interpolated the bands from 501 k-points that symmetry leaves distinct, and misses further points near the edges by about 2 meV. The crystal's lattice planes lie up to 10.7 Å apart, so each k-point near a band edge was put on a line of 12 across the zone, at right angles to those planes. As a check, the sums were repeated with lines of half as many, and with a Fourier series that is smoother from one line to the next, each time with other random shifts. That changes the given tables of Seebeck coefficients and conductivities by 2% or less, with a coefficient's size taken as at least 86 μV/K and at most 500.", "The values without an axis are for grains of all orientations side by side. In so low a symmetry the axes are the conductivity's principal ones, which are found anew at each doping and temperature. It can conduct under 5% as well along the third as it does at best, so the coefficient there is of little use.", "The remaining notes are on the crystal's structure and ground state.", "Its volume ends 5% smaller than in the measured structure from which it began. The calculation leaves out thermal and zero-point expansion."]}, "run_times": {"this_property": ["r²SCAN single point (27 atoms, 24 k-points): 11 s on 4 vCPUs (AMD EPYC).", "r²SCAN single point (27 atoms, 120 k-points): 18 s on 16 vCPUs (AMD EPYC).", "r²SCAN single point with band energies, 2 runs (27 atoms, 24 k-points): 9 s (bands at 51 k-points) and 12 s (bands at 107 k-points) on 16 vCPUs (AMD EPYC).", "r²SCAN+SOC single point with band energies, 2 runs (27 atoms, 24 k-points): 38 s (bands at 61 k-points) and 71 s (bands at 167 k-points) on 16 vCPUs (AMD EPYC).", "r²SCAN+SOC single point with band energies, 2 runs (27 atoms, 24 k-points): 2.4 min (bands at 157 k-points) and 2.5 min (bands at 158 k-points) on 16 vCPUs (Intel Xeon).", "BoltzTraP2, band interpolation and Boltzmann transport, 3 runs (27 atoms, 10 bands): from 13 s (252 irreducible k-points) to 20 s (501 irreducible k-points) on 4 vCPUs (Intel Xeon), summing to 49 s.", "BoltzTraP2, band interpolation and search for valleys (27 atoms, 10 bands, 192 irreducible k-points): 2 s on 4 vCPUs (Intel Xeon).", "Together these used 2.0 vCPU-hours."]}}